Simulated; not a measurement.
{"material": "amorphous Si₇₉Sr₂₁ oxide", "family": "silicate glasses and oxynitrides", "design": {"base": "Si", "second": "Sr", "second_percent": 21, "third": null, "third_percent": 0, "fourth": null, "fourth_percent": 0, "nitrogen": 0}, "nominal_atomic_percent": {"O": 64.16, "Si": 28.32, "Sr": 7.53}, "method": "One cell of this glass, which learned potentials quenched from the melt and DFT then relaxed. One cell's values scatter about the glass's. Springs kept the hot anions from pairing. So fast a quench leaves more disorder than a real glass has, and the composition may really crystallise or unmix. VASP then calculated the cells in r²SCAN+rVV10 at one k-point, without spin. A cell counts as relaxed if no force is over 0.15 eV/Å. A learned potential proposes how the ions follow a strain or a field, and directions in which it slides are pinned. That can leave one cell's modulus a fifth too high. The moduli are Voigt's averages, an upper bound. Neighbours are counted within 1.32 times the cation's usual distance to its three nearest anions, and their means are over the cations. The mean bond length averages each kind of bond's median. The formation energy is from the elements' crystals and molecules, whose runs had their own cutoff and k-meshes, with no correction. The electrons' responses are plain r²SCAN's. The spectrum is of independent electrons on a finer mesh, with the empty bands raised by HSE06's shift. Tauc's line is fitted where α is 30,000 to 200,000 per cm, and no gap is given where it ends well below the cells' lowest transitions. The index is at 633 nm, from ε∞ in a finite field, with that spectrum's dispersion.", "check_against_measurements": {"summary": "Against measurements on dense films and bulk glasses of oxides and oxynitrides, this method's mean error, and its root-mean-square error in a change, were: density 1% low and 5% (45 cases); Young's modulus 18% low and 21% (29 cases); index 1% high and 3% (34 cases); dielectric constant κ 3% low and 37% (76 cases); Tauc gap 13% low and 23% (31 cases, and 1 with no value). Over amorphous materials of all sorts, they were 1% high and 2% for 50 bond lengths, and 1% high and 13% for 53 coordination numbers. No formation energy or thermal conductivity was compared.", "properties": {"density": {"bar": "met", "least_change_taken_as_resolved": "12%"}, "Young's modulus": {"bar": "missed, with an error in a change of 21% (23% among films), against a bar of 11% and 64% for predicting no change", "least_change_taken_as_resolved": "26%"}, "refractive index": {"bar": "missed, with an error in a change of 4.1% among films, against a bar of 3.5% and 19% for predicting no change", "least_change_taken_as_resolved": "7%"}, "dielectric constant κ": {"bar": "missed, with an error in a change of 37% (45% among films), against a bar of 15% and 90% for predicting no change", "least_change_taken_as_resolved": "57%"}, "Tauc gap": {"bar": "missed, with an error in a change of 23%, against a bar of 9% and 39% for predicting no change", "least_change_taken_as_resolved": "26%"}, "mean bond length": {"bar": "missed, with an error in a change of 2.7% among films, against a bar of 2% and 22% for predicting no change", "least_change_taken_as_resolved": "4%"}, "mean coordination number": {"bar": "missed, with an error in a change of 13% (15% among films), against a bar of 10% and 69% for predicting no change", "least_change_taken_as_resolved": "17%"}}}, "atoms_in_the_cell": {"O": 64, "Si": 28, "Sr": 8}, "density_g_per_cm3": 2.832, "youngs_modulus_gpa": 62.063, "mean_coordination": 4.639, "mean_bond_length_angstrom": 1.952, "formation_energy_ev_per_atom": -3.07, "static_dielectric_constant": 5.864, "refractive_index": 1.544, "tauc_gap_ev": 6.301, "bulk_modulus_gpa": 36.74, "shear_modulus_gpa": 25.468, "electronic_dielectric_constant": 2.354, "hse06_gap_between_levels_at_gamma_ev": 5.31, "failures": [], "structure_from_the_learned_potential": {"cubic_cell_side_angstrom": 11.435, "positions_angstrom": {"O": [[0.467, 10.03, 9.21], [9.74, 11.377, 5.11], [7.85, 2.687, 3.869], [3.964, 8.775, 1.677], [0.553, 4.785, 2.243], [0.989, 2.447, 6.383], [10.123, 4.022, 3.875], [2.02, 2.173, 1.213], [0.879, 0.065, 11.37], [4.918, 9.76, 10.886], [8.564, 3.576, 0.302], [6.273, 7.058, 4.528], [3.773, 7.531, 4.124], [1.912, 4.272, 10.934], [7.591, 7.709, 2.315], [1.444, 0.324, 5.036], [2.178, 6.911, 7.622], [10.183, 2.182, 7.568], [2.615, 0.265, 9.489], [9.034, 9.135, 3.961], [1.048, 0.109, 2.488], [0.014, 5.718, 9.944], [10.649, 9.179, 6.348], [3.779, 2.298, 8.263], [10.878, 4.669, 6.824], [4.356, 6.225, 9.147], [1.733, 7.631, 2.471], [5.412, 2.787, 6.368], [4.668, 6.94, 6.613], [5.5, 1.689, 3.988], [5.671, 4.876, 11.161], [8.442, 4.237, 5.835], [2.376, 9.381, 10.937], [8.875, 6.007, 7.867], [9.293, 7.965, 9.621], [7.032, 10.231, 9.454], [3.804, 2.402, 10.858], [9.319, 1.091, 11.422], [7.786, 5.267, 3.389], [5.786, 4.076, 8.702], [0.067, 9.713, 3.992], [11.028, 3.129, 10.786], [4.744, 10.023, 8.122], [3.277, 11.271, 0.996], [10.222, 7.307, 2.332], [5.609, 5.969, 2.176], [6.853, 10.79, 6.845], [9.237, 9.604, 1.377], [3.656, 4.668, 7.192], [10.538, 2.454, 1.82], [3.181, 2.299, 4.962], [9.75, 6.536, 5.431], [0.9, 3.505, 8.642], [6.944, 6.481, 9.476], [6.038, 3.353, 1.908], [5.123, 9.253, 5.548], [7.094, 0.999, 1.978], [3.717, 4.255, 1.339], [5.216, 0.636, 9.706], [4.554, 0.314, 6.056], [9.093, 10.878, 8.114], [2.693, 9.838, 3.69], [7.643, 8.405, 7.695], [0.846, 2.616, 3.764]], "Si": [[3.597, 6.264, 7.657], [1.602, 1.967, 4.996], [9.817, 2.615, 0.291], [4.958, 7.669, 5.221], [6.603, 2.173, 2.899], [3.655, 9.759, 0.458], [7.797, 9.995, 7.973], [5.285, 4.673, 1.3], [11.282, 3.507, 2.821], [1.333, 10.663, 3.823], [5.44, 10.446, 9.541], [9.084, 8.41, 2.447], [2.82, 3.313, 0.387], [11.371, 3.221, 7.377], [0.516, 4.226, 10.042], [5.708, 5.472, 9.633], [3.765, 1.403, 9.584], [1.571, 10.601, 10.176], [5.271, 10.416, 6.613], [6.838, 6.546, 3.102], [4.661, 3.517, 7.641], [1.821, 0.579, 1.166], [3.011, 8.383, 2.97], [9.445, 5.42, 6.469], [8.205, 7.221, 8.737], [10.133, 9.789, 4.97], [4.641, 1.762, 5.333], [8.555, 4.143, 4.196]], "Sr": [[11.298, 11.387, 7.249], [11.378, 7.497, 8.147], [0.402, 6.628, 0.728], [9.362, 0.263, 2.5], [9.623, 10.25, 10.558], [8.296, 1.496, 6.363], [6.94, 2.042, 11.196], [0.206, 6.572, 4.085]]}}, "structure_relaxed_by_dft": {"cubic_cell_side_angstrom": 11.377, "positions_angstrom": {"O": [[0.453, 9.93, 9.166], [9.725, 11.371, 5.079], [7.824, 2.665, 3.845], [3.977, 8.699, 1.687], [0.571, 4.777, 2.208], [0.98, 2.439, 6.347], [10.092, 4.019, 3.862], [1.977, 2.152, 1.216], [0.856, 0.044, 11.309], [4.905, 9.712, 10.837], [8.528, 3.614, 0.276], [6.248, 7.004, 4.505], [3.724, 7.44, 4.122], [1.935, 4.274, 10.879], [7.543, 7.708, 2.296], [1.455, 0.316, 5.024], [2.134, 6.869, 7.462], [10.127, 2.199, 7.567], [2.591, 0.239, 9.423], [8.954, 9.143, 3.962], [0.999, 0.071, 2.487], [0.037, 5.733, 9.875], [10.533, 9.178, 6.386], [3.737, 2.283, 8.196], [10.834, 4.666, 6.774], [4.255, 6.159, 9.099], [1.699, 7.604, 2.436], [5.416, 2.749, 6.319], [4.679, 6.91, 6.609], [5.489, 1.626, 3.947], [5.608, 4.828, 11.097], [8.393, 4.252, 5.797], [2.367, 9.306, 10.896], [8.808, 5.939, 7.869], [9.232, 7.909, 9.623], [7.013, 10.169, 9.389], [3.775, 2.368, 10.811], [9.265, 1.116, 11.32], [7.764, 5.248, 3.338], [5.746, 4.054, 8.637], [0.082, 9.611, 4.05], [10.996, 3.141, 10.723], [4.716, 9.937, 8.072], [3.247, 11.195, 1.021], [10.143, 7.214, 2.452], [5.574, 5.949, 2.157], [6.819, 10.733, 6.783], [9.305, 9.523, 1.384], [3.634, 4.636, 7.085], [10.472, 2.456, 1.8], [3.177, 2.308, 4.915], [9.727, 6.577, 5.456], [0.934, 3.516, 8.591], [6.852, 6.471, 9.431], [6.029, 3.332, 1.899], [5.091, 9.2, 5.481], [7.089, 0.978, 1.926], [3.692, 4.204, 1.384], [5.193, 0.632, 9.623], [4.495, 0.298, 6.023], [9.048, 10.874, 8.057], [2.695, 9.772, 3.684], [7.634, 8.353, 7.642], [0.842, 2.593, 3.731]], "Si": [[3.552, 6.221, 7.583], [1.603, 1.959, 4.966], [9.77, 2.633, 0.267], [4.932, 7.611, 5.197], [6.588, 2.134, 2.866], [3.649, 9.69, 0.477], [7.779, 9.948, 7.906], [5.25, 4.638, 1.303], [11.237, 3.502, 2.792], [1.326, 10.581, 3.826], [5.421, 10.381, 9.48], [9.049, 8.366, 2.48], [2.799, 3.29, 0.404], [11.323, 3.228, 7.348], [0.546, 4.242, 9.99], [5.631, 5.44, 9.578], [3.735, 1.391, 9.521], [1.559, 10.516, 10.126], [5.235, 10.348, 6.563], [6.808, 6.522, 3.068], [4.632, 3.49, 7.568], [1.786, 0.558, 1.174], [2.996, 8.314, 2.959], [9.396, 5.423, 6.452], [8.149, 7.175, 8.718], [10.064, 9.763, 4.984], [4.626, 1.733, 5.286], [8.519, 4.127, 4.162]], "Sr": [[11.28, 11.364, 7.244], [11.31, 7.492, 8.089], [0.272, 6.67, 0.724], [9.349, 0.261, 2.484], [9.566, 10.207, 10.502], [8.259, 1.506, 6.338], [6.911, 2.068, 11.103], [0.281, 6.503, 4.128]]}}, "run_times": ["melt and quench on the learned potential PET-MAD-S 1.6 (with VASP's single points, to correct its pressure), 4 runs (98 to 100 atoms): 6,036 to 11,484 s each on 4 vCPUs (AMD EPYC, Intel Xeon).", "r²SCAN+rVV10 relaxation in VASP, 6 runs (98 to 100 atoms): 218 to 682 s each on 16 vCPUs (AMD EPYC, Intel Xeon).", "r²SCAN response to a field in VASP, 4 runs (98 to 100 atoms): 989 to 2,198 s each on 16 vCPUs (AMD EPYC, Intel Xeon).", "r²SCAN response to a field in VASP (again, by damped steps, as the Born charges had missed their sum rule), 2 runs (98 to 100 atoms): 2,318 to 2,405 s each on 16 vCPUs (AMD EPYC).", "r²SCAN+rVV10 force constants in VASP, 4 runs (98 to 100 atoms): 429 to 1,066 s each on 16 vCPUs (AMD EPYC, Intel Xeon).", "r²SCAN+rVV10 elastic constants in VASP, 6 runs (98 to 100 atoms): 647 to 1,234 s each on 16 vCPUs (AMD EPYC, Intel Xeon).", "HSE06 levels in VASP, 4 runs (98 to 100 atoms): 164 to 290 s each on 16 vCPUs (AMD EPYC, Intel Xeon).", "r²SCAN optical spectrum in VASP, 4 runs (98 to 100 atoms): 435 to 725 s each on 16 vCPUs (AMD EPYC).", "melt and quench on the learned potential PET-MAD-S 1.6, 2 runs (100 atoms): 4,538 to 4,678 s each on 4 vCPUs (Intel Xeon)."]}